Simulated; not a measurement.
{"material": "amorphous As₁₀Se₆₀S₃₀", "family": "selector and phase-change alloys", "design": {"base": "Se", "second": "As", "second_percent": 10, "third": "S", "third_percent": 30, "fourth": null, "fourth_percent": 0}, "nominal_atomic_percent": {"As": 10.0, "S": 30.0, "Se": 60.0}, "method": "One cell of this glass, which learned potentials quenched from the melt and DFT then relaxed. One cell's values scatter about the glass's. The melts were cooled under a load, which was chosen to bring six trial glasses near their measured densities. So fast a quench leaves more disorder than a real glass has, and the composition may really crystallise or unmix. VASP then calculated the cells in r²SCAN+rVV10 at one k-point, without spin. A cell counts as relaxed if no force is over 0.15 eV/Å. A learned potential proposes how the ions follow a strain or a field, and directions in which it slides are pinned. That can leave one cell's modulus a fifth too high. The moduli are Voigt's averages, an upper bound. Neighbours are counted within 0.4 Å of the sum of their covalent radii but not across four-membered rings, and their means are over the atoms. The mean bond length averages each kind of bond's median. The formation energy is from the elements' crystals and molecules, whose runs had their own cutoff and k-meshes, with no correction. The electrons' responses are plain r²SCAN's. The spectrum is of independent electrons on a finer mesh, with the empty bands raised by HSE06's shift. Tauc's line is fitted where α is 100,000 to 400,000 per cm. The index is at 1550 nm, from that spectrum alone. The index leaves out the defects' absorption, below the Tauc gap or under 0.25 eV in r²SCAN. A nearly gapless cell's index can be a fifth from the others'.", "check_against_measurements": {"summary": "Against measurements on chalcogenide films and glasses, this method's mean error, and its root-mean-square error in a change, were: density 3% low and 4% (32 cases, and 1 with no value); Young's modulus 14% low and 20% (32 cases); index 7% high and 11% (18 cases); dielectric constant κ 4% high and 24% (8 cases, and 2 with no value); Tauc gap 22% low and 29% (27 cases). Over amorphous materials of all sorts, they were 1% high and 2% for 50 bond lengths, and 1% high and 13% for 53 coordination numbers. Between like materials the Tauc gap did no better than predicting no change. There were too few cases to judge dielectric constant κ. No formation energy or thermal conductivity was compared.", "properties": {"density": {"bar": "met", "least_change_taken_as_resolved": "10%"}, "Young's modulus": {"bar": "missed, with an error in a change of 20%, against a bar of 13% and 44% for predicting no change", "least_change_taken_as_resolved": "22%"}, "refractive index": {"bar": "missed, with an error in a change of 11%, against a bar of 3.5% and 22% for predicting no change", "least_change_taken_as_resolved": "13%"}, "mean bond length": {"bar": "missed, with an error in a change of 2.7% among films, against a bar of 2% and 22% for predicting no change", "least_change_taken_as_resolved": "4%"}, "mean coordination number": {"bar": "missed, with an error in a change of 13% (15% among films), against a bar of 10% and 69% for predicting no change", "least_change_taken_as_resolved": "17%"}}, "failed": {"Tauc gap, between like materials": "an error in a change of 29%, against a bar of 9% and 24% for predicting no change"}}, "atoms_in_the_cell": {"As": 10, "S": 30, "Se": 60}, "density_g_per_cm3": 3.512, "youngs_modulus_gpa": 9.12, "mean_coordination": 2.1, "mean_bond_length_angstrom": 2.295, "formation_energy_ev_per_atom": 0.072, "static_dielectric_constant": 6.914, "refractive_index": 2.419, "tauc_gap_ev": 1.745, "bulk_modulus_gpa": 7.716, "shear_modulus_gpa": 3.499, "electronic_dielectric_constant": 5.821, "hse06_gap_between_levels_at_gamma_ev": 2.013, "failures": [], "structure_from_the_learned_potential": {"cubic_cell_side_angstrom": 14.377, "positions_angstrom": {"As": [[2.527, 1.005, 10.558], [4.158, 3.285, 0.024], [7.873, 2.665, 11.124], [9.683, 13.838, 1.793], [13.936, 7.328, 4.024], [14.206, 1.658, 12.717], [3.035, 3.369, 5.891], [7.025, 3.753, 2.172], [12.598, 10.459, 1.041], [9.57, 1.43, 5.656]], "S": [[10.292, 1.376, 0.739], [9.201, 12.721, 12.568], [5.785, 11.173, 2.273], [10.201, 4.614, 7.169], [5.134, 7.682, 9.59], [2.149, 1.306, 2.885], [13.002, 10.727, 3.274], [4.44, 10.024, 7.14], [4.485, 10.153, 3.465], [13.597, 7.295, 11.351], [5.043, 4.722, 1.526], [8.513, 11.545, 9.268], [13.18, 5.538, 8.772], [5.735, 14.233, 11.757], [1.599, 2.464, 7.34], [5.075, 0.958, 7.579], [1.517, 7.866, 5.073], [12.562, 11.163, 9.69], [7.873, 4.557, 9.878], [8.466, 8.302, 9.187], [7.846, 9.907, 10.306], [0.049, 10.356, 9.984], [9.693, 8.779, 1.054], [14.177, 11.886, 0.283], [1.94, 0.856, 12.774], [4.246, 13.836, 10.449], [2.773, 11.262, 12.416], [4.789, 3.183, 10.875], [7.93, 1.099, 9.435], [8.133, 8.84, 2.326]], "Se": [[6.674, 3.93, 4.596], [0.036, 1.862, 5.881], [8.175, 12.963, 0.082], [9.06, 9.158, 13.297], [3.044, 8.205, 14.324], [7.867, 5.85, 5.179], [13.797, 4.952, 4.494], [11.48, 12.811, 6.275], [5.759, 1.47, 0.424], [4.348, 4.626, 7.518], [10.636, 8.058, 9.561], [11.488, 1.284, 4.133], [1.002, 8.123, 7.189], [4.458, 1.377, 5.553], [2.561, 13.943, 1.657], [0.746, 4.417, 2.567], [11.533, 9.84, 8.278], [10.652, 0.329, 7.496], [7.803, 10.9, 3.157], [10.094, 5.181, 4.953], [1.456, 8.41, 1.649], [12.832, 13.665, 0.301], [12.169, 3.886, 7.613], [3.251, 11.697, 4.487], [10.652, 8.211, 4.483], [14.069, 2.491, 10.458], [10.333, 2.901, 11.301], [9.0, 5.305, 13.988], [12.652, 4.018, 13.733], [10.606, 2.725, 2.501], [11.184, 6.019, 13.756], [5.282, 4.495, 12.585], [8.493, 5.639, 1.959], [10.473, 10.888, 12.645], [3.986, 10.329, 13.994], [1.265, 13.563, 9.612], [13.675, 0.496, 9.277], [6.236, 11.165, 6.485], [8.302, 13.833, 5.082], [4.845, 13.952, 13.79], [1.68, 12.066, 2.805], [10.982, 10.561, 4.097], [6.735, 12.468, 8.359], [3.693, 10.762, 10.486], [13.705, 8.348, 0.611], [0.835, 5.907, 8.049], [3.319, 4.293, 9.603], [0.489, 14.057, 5.16], [9.717, 5.169, 11.033], [0.305, 5.127, 13.903], [12.749, 14.153, 12.358], [14.298, 9.31, 11.948], [4.894, 7.906, 7.37], [3.266, 8.384, 10.433], [7.045, 2.119, 7.737], [12.528, 7.899, 5.861], [13.75, 12.692, 6.745], [0.23, 2.234, 2.068], [0.818, 5.829, 11.679], [7.675, 0.182, 2.942]]}}, "structure_relaxed_by_dft": {"cubic_cell_side_angstrom": 14.502, "positions_angstrom": {"As": [[2.477, 0.949, 10.639], [4.443, 3.258, 0.021], [8.016, 2.864, 10.965], [9.79, 13.964, 1.812], [14.205, 7.18, 4.115], [14.328, 1.713, 12.812], [3.05, 3.466, 6.053], [7.211, 3.773, 2.286], [12.649, 10.756, 1.197], [9.765, 1.272, 5.658]], "S": [[10.428, 1.432, 0.844], [9.509, 12.766, 12.687], [5.939, 11.209, 2.155], [10.503, 4.176, 7.412], [5.065, 7.92, 9.907], [2.383, 1.234, 2.828], [13.167, 10.848, 3.427], [4.579, 10.161, 7.254], [4.611, 10.199, 3.33], [13.368, 7.395, 11.585], [5.348, 4.802, 1.405], [8.678, 11.773, 9.334], [13.155, 5.773, 8.846], [5.741, 14.5, 11.671], [1.577, 2.578, 7.492], [5.205, 1.093, 7.668], [1.615, 7.692, 5.277], [12.531, 11.108, 9.546], [7.66, 4.736, 9.747], [8.366, 8.555, 9.257], [8.011, 10.182, 10.441], [14.349, 10.315, 10.004], [9.858, 8.739, 1.043], [14.272, 12.074, 0.34], [1.927, 0.835, 12.864], [4.197, 13.879, 10.544], [2.452, 11.473, 12.492], [4.708, 3.152, 10.981], [8.124, 1.245, 9.323], [8.282, 8.843, 2.29]], "Se": [[6.726, 4.012, 4.692], [0.217, 1.869, 5.875], [8.379, 13.123, 0.001], [9.311, 9.142, 13.388], [2.796, 8.498, 14.408], [8.062, 5.812, 5.389], [14.065, 4.794, 4.541], [11.732, 12.842, 6.33], [6.151, 1.495, 0.26], [4.382, 4.705, 7.688], [10.519, 8.029, 9.453], [11.741, 1.156, 4.196], [0.946, 8.263, 7.291], [4.419, 1.425, 5.688], [2.67, 13.949, 1.638], [0.894, 4.344, 2.579], [11.546, 9.706, 8.147], [10.756, 0.15, 7.54], [7.948, 10.929, 3.049], [10.238, 5.009, 5.287], [1.213, 8.458, 1.621], [12.952, 13.887, 0.314], [12.637, 3.946, 7.574], [3.431, 11.699, 4.455], [10.871, 8.164, 4.45], [14.176, 2.502, 10.534], [10.414, 3.461, 10.985], [8.88, 5.32, 14.21], [12.526, 4.049, 13.793], [10.811, 2.677, 2.665], [11.043, 5.994, 13.717], [5.346, 4.502, 12.626], [8.77, 5.569, 2.132], [10.735, 10.899, 12.82], [3.644, 10.677, 14.152], [1.171, 13.63, 9.761], [13.77, 0.523, 9.285], [6.387, 11.255, 6.589], [8.476, 13.811, 5.072], [5.031, 14.205, 13.806], [1.768, 12.139, 2.879], [11.139, 10.53, 4.184], [6.905, 12.677, 8.381], [3.469, 10.882, 10.634], [13.573, 8.564, 0.626], [0.754, 6.248, 8.528], [3.3, 4.355, 9.727], [0.691, 14.149, 5.33], [9.282, 5.536, 11.19], [14.488, 5.262, 14.141], [12.805, 14.363, 12.515], [14.12, 9.424, 12.038], [4.936, 8.042, 7.682], [3.098, 8.487, 10.644], [7.249, 2.149, 7.563], [12.722, 7.853, 5.865], [13.994, 12.827, 6.903], [0.442, 2.168, 2.016], [0.501, 5.95, 11.936], [7.768, 0.1, 2.982]]}}, "run_times": ["melt and quench on a learned NEP in LAMMPS, and an anneal on PET-MAD-S 1.6, 6 runs (100 atoms): 946 to 1,161 s each on 4 vCPUs (AMD EPYC).", "r²SCAN+rVV10 relaxation in VASP, 6 runs (100 atoms): 587 to 3,113 s each on 16 vCPUs (AMD EPYC, Intel Xeon).", "r²SCAN response to a field in VASP, 4 runs (100 atoms): 1,110 to 2,406 s each on 16 vCPUs (AMD EPYC, Intel Xeon).", "r²SCAN+rVV10 force constants in VASP, 4 runs (100 atoms): 492 to 898 s each on 16 vCPUs (AMD EPYC, Intel Xeon).", "r²SCAN+rVV10 elastic constants in VASP, 6 runs (100 atoms): 821 to 1,316 s each on 16 vCPUs (AMD EPYC, Intel Xeon).", "HSE06 levels in VASP, 4 runs (100 atoms): 160 to 312 s each on 16 vCPUs (AMD EPYC, Intel Xeon).", "r²SCAN optical spectrum in VASP, 4 runs (100 atoms): 554 to 1,021 s each on 16 vCPUs (AMD EPYC, Intel Xeon)."]}